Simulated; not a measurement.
{"formula": "Dy2Au2In", "space_group": "P4/mbm", "property": "plasma frequency and Fermi velocity", "method": {"name": "r²SCAN", "program": "Our DFT code and BoltzTraP2 26.3.1", "known_error": "In our tests on 28 metals, its plasma frequencies missed the measured ones by 13% in the median and were mostly too high, most of all in the magnets Fe and FeSn, at 1.7 and 2.6 times the measured."}, "notes": ["BoltzTraP2 interpolated the bands from 1530 irreducible k-points. The sums over the Fermi surface are at 300 K, without spin–orbit coupling. The plasma frequency is Drude's, unscreened. All electrons are taken to have one mean free path λ, which isn't calculated. Correlations that make electrons heavier are left out.", "The remaining notes are on the crystal's structure and ground state.", "Dy is calculated as trivalent, with its 4f electrons held in the core, so their moment and levels are left out. Its PAW file is pslibrary's, regenerated with an added f projector that was set by agreement with VASP.", "The ground state's values with spin–orbit coupling are our DFT code's without it, plus the changes that VASP finds in r²SCAN, since our DFT code can't add it with our PAW files that hold 4f electrons in the core."], "structure": {"cell": {"a": 7.908, "c": 3.7}, "sites": [["Dy", "4g", 0.1694, 0.6694, 0], ["Au", "4h", 0.3714, 0.8714, 0.5], ["In", "2b", 0, 0, 0.5]], "relaxed_in": "r²SCAN", "starting_structure": "a measured one from the Crystallography Open Database"}, "values": {"plasma_frequency_eV": 3.92, "rms_fermi_velocity_1e5_m_per_s": 4.66, "resistivity_times_mean_free_path_1e-16_ohm_m2": 17.1, "lowest_plasma_frequency_eV": 2.96, "highest_plasma_frequency_eV": 5.34, "resistivity_times_mean_free_path_along_best_axis_1e-16_ohm_m2": 9.65, "resistivity_times_mean_free_path_along_worst_axis_1e-16_ohm_m2": 27.8}, "ground_state": {"method": "r²SCAN", "program": "our DFT code", "energy_above_hull_meV_per_atom": 0, "magnetic_order_without_4f_moments": "none"}, "notes_on_the_results": {"notes": ["The plasma frequency is 2.96 eV in the ab plane and 5.34 along c, with a root mean square of 3.92. On their own k-mesh, these sums have 0.63 states per eV and atom at the Fermi level.", "The resistivity times λ is 27.8 × 10⁻¹⁶ Ω m² in the ab plane and 9.65 along c, with a harmonic mean of 17.1."]}, "run_times": {"this_property": ["Our DFT code, r²SCAN single point with band energies (10 atoms, 192 k-points, bands at 48 k-points): 25 s on 4 vCPUs (AMD EPYC).", "Our DFT code, r²SCAN single point with band energies, 9 runs (10 atoms, 192 k-points): from 12 s (bands at 100 k-points) to 32 s (bands at 765 k-points) on 16 vCPUs (AMD EPYC), summing to 3.1 min.", "BoltzTraP2, band interpolation and Boltzmann transport, 5 runs (10 atoms, 8 bands): from 4 s (48 irreducible k-points) to 18 s (1,530 irreducible k-points) on 4 vCPUs (AMD EPYC), summing to 41 s.", "Together these used 53 vCPU-minutes."]}}